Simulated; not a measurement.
{"formula": "Sc3Cu3Ge2Si", "space_group": "P-62m", "property": "Bader charges", "method": {"name": "r²SCAN, with Bader's analysis of the density", "program": "our DFT code", "known_error": "In our tests on over 100 crystals, our DFT code's and VASP's mean charges of an element differed by 0.01 e in the median, and by about 0.3 e at most, in perchlorates, where our DFT code's match a calculation with all the electrons."}, "notes": ["A Bader charge is not an oxidation state: in a salt it's usually smaller, and in an alloy it also counts how the atoms share the space.", "Our own script averages the atoms' charges, and gives any maximum of the density on a bond between two like atoms of a non-metal or metalloid to those atoms.", "Electrons between the atoms, as in an electride, count as an atom's unless the density has a maximum there."], "values": {"mean_charges_e": {"Sc": 1.55, "Cu": -0.32, "Ge": -1.43, "Si": -0.83}, "mean_basin_volumes_Å3": {"Sc": 11.0, "Cu": 14.8, "Ge": 22.8, "Si": 19.3}}, "structure": {"cell": {"a": 6.47, "c": 3.931}, "sites": [["Sc", "3f", 0.4272, 0, 0], ["Cu", "3g", 0.7644, 0, 0.5], ["Ge", "2d", "1/3", "2/3", 0.5], ["Si", "1a", 0, 0, 0]], "relaxed_in": "r²SCAN", "starting_structure": "a calculated one from the Open Quantum Materials Database"}, "ground_state": {"method": "r²SCAN", "program": "our DFT code", "energy_above_hull_meV_per_atom": 0, "magnetic_order": "none"}, "run_times": {"this_property": ["Our DFT code, r²SCAN single point with Bader charges (9 atoms, 832 k-points): 38 s on 4 vCPUs (AMD EPYC)."]}}